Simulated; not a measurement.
{"formula": "ZrO2", "space_group": "P4_2/nmc", "property": "a dopant's or impurity's charge states, levels and formation energy", "of": {"defect": "Ge on Zr's site"}, "series": ["Guests on Zr's site in ZrO2 (P4_2/nmc)", "Ge on Zr's site in different crystals"], "results": {"r²SCAN": {"method": {"name": "r²SCAN supercell at one k-point, searched from several starting structures in PBEsol, corrected for its size, and set against HSE06's band edges, with the energies of the states that are stable or nearly so from a larger supercell of 144 atoms", "program": "VASP 6.6.1 for the supercells and the alignment of the band edges, and our DFT code for the host's permittivities, gap in HSE06 and competing phases, with our own scripts for the search, the relaxations and the size correction", "known_error": "As it's run here, against 16 measured levels of s and p elements on a site (12 in Si or Ge), this method was 0.09 eV off on average, or 7% of the gap (34% at worst), where guessing mid-gap is 31% off. That passed our mark. It gave no value for 2 more. The tests of the method as it's run here weren't blind: the calculation, and our rules for which values count, were refined after results on those cases had been seen, though nothing was fitted to them. Formation energies were checked only for 8 interstitial 3d metals in Si, and were 0.43 eV (16%) from measured ones on average, and mostly too low.", "formation_energies": "They are VASP's, all lowered by 0.11 eV, which is our DFT code's difference from it on single points at a charge of 0, each with its own elements. That is because VASP's PAW files here are lighter. At a charge of −2 the shifted energy still lies about 0.13 eV below our DFT code's."}, "values": {"host_band_gap_in_HSE06_eV": 5.71, "stable_charges": [0, -2], "further_charges_may_be_stable": true, "transition_levels": [{"charges": "0/-2", "above_valence_band_eV": 4.39, "below_conduction_band_eV": 1.32}], "formation_energy_with_fermi_level_at_valence_band_top_eV": {"0": 0.9, "-1": 6.01, "-2": 9.68}, "formation_energy_with_fermi_level_in_mid_gap_eV": 0.9, "growth_for_these_energies": {"favours_the_defect": "most", "chemical_potentials_from_elements_at_0_K_eV": {"Ge": -3.65, "Zr": -8.96}, "in_equilibrium_with": ["solid Zr₃GeO₈ (structure from our own calculations)"]}}, "bader_charges": {"method": "Bader's partition of r²SCAN's density in our DFT code, on VASP's structures and spins, in units of e. They are usually much smaller than formal charges.", "by_the_cell's_charge": {"+4": {"guest": 2.47, "atom_that_it_replaces": 2.7, "nearest_neighbours": [{"element": "O", "count": 4, "mean_charge": -1.32, "in_the_perfect_crystal": -1.35}]}, "+2": {"guest": 2.47, "atom_that_it_replaces": 2.7, "nearest_neighbours": [{"element": "O", "count": 4, "mean_charge": -1.33, "in_the_perfect_crystal": -1.35}]}, "0": {"guest": 2.47, "atom_that_it_replaces": 2.7, "nearest_neighbours": [{"element": "O", "count": 4, "mean_charge": -1.34, "in_the_perfect_crystal": -1.35}]}, "−2": {"guest": 1.43, "atom_that_it_replaces": 2.7, "nearest_neighbours": [{"element": "O", "count": 8, "mean_charge": -1.34, "in_the_perfect_crystal": -1.35}]}}}, "second_code": {"method": "Our DFT code repeated the stable states in r²SCAN as single points on VASP's structures and spins, with its own PAW files and its own energies of the elements. It then searched each for a lower electronic state, with the spin free and the atoms held. The structures, the band edges, any change in a larger supercell and any hydrogen-like estimate are taken from the first calculation, so those aren't checked.", "levels_above_valence_band": {"(0/−2)": {"VASP_eV": 4.39, "dft_eV": 4.45, "difference_as_percent_of_the_gap": 1.1}}, "formation_energy_from_the_elements_in_mid_gap": {"VASP_eV": 6.32, "dft_eV": 6.21, "difference_as_percent": -1.7}, "search_by_charge": {"+4": "It found no state more than 0.05 eV lower.", "+2": "It found no state more than 0.05 eV lower.", "0": "It found no state more than 0.05 eV lower.", "−2": "It found no state more than 0.05 eV lower."}}}, "HSE06": {"method": {"name": "HSE06 supercell at one k-point, with the atoms relaxed from where r²SCAN left them after a search in PBEsol, and corrected for its size, with r²SCAN's changes of energy in a larger supercell of 144 atoms", "program": "Our DFT code, after the semilocal runs in VASP 6.6.1, with our own scripts for the search, the relaxations and the size correction", "known_error": "As it's run here, against 18 measured levels of s and p elements on a site (13 in Si or Ge), this method was 0.08 eV off on average, or 9% of the gap (36% at worst), and mostly too high, where guessing mid-gap is 32% off. That passed our mark. The tests of the method as it's run here weren't blind: the calculation, and our rules for which values count, were refined after results on those cases had been seen, though nothing was fitted to them."}, "values": {"host_band_gap_eV": 5.71, "stable_charges": null, "transition_levels": [{"charges": "+2/0", "above_valence_band_eV": null, "below_conduction_band_eV": null}, {"charges": "0/-2", "above_valence_band_eV": 4.41, "below_conduction_band_eV": 1.3}]}}, "DD-RSH-CAM": {"method": {"name": "DD-RSH-CAM supercell at one k-point, with the atoms relaxed from where r²SCAN left them after a search in PBEsol, and corrected for its size, with r²SCAN's changes of energy in a larger supercell of 144 atoms", "program": "Our DFT code, after the semilocal runs in VASP 6.6.1, with our own scripts for the search, the relaxations and the size correction", "known_error": "As it's run here, against 16 measured levels of s and p elements on a site (13 in Si or Ge), this method was 0.10 eV off on average, or 10% of the gap (42% at worst), and mostly too high, where guessing mid-gap is 31% off. That passed our mark. It gave no value for 2 more. The tests of the method as it's run here weren't blind: the calculation, and our rules for which values count, were refined after results on those cases had been seen, though nothing was fitted to them."}, "values": {"host_band_gap_eV": 6.64, "stable_charges": null, "transition_levels": [{"charges": "+2/0", "above_valence_band_eV": null, "below_conduction_band_eV": null}, {"charges": "0/-2", "above_valence_band_eV": 5.12, "below_conduction_band_eV": 1.51}]}}}, "agreement": "This defect has no settled list of stable charges in HSE06 or DD-RSH-CAM, so the functionals aren't compared on those, or on whether it has donor or acceptor levels. The one level that can be compared is (0/−2): r²SCAN, HSE06 and DD-RSH-CAM put it 77%, 77% and 77% of the way up their gaps, and differ by under 1% of the gap. Levels that aren't settled in HSE06 and DD-RSH-CAM are left out of this comparison, and may differ more. These results aren't independent: the hybrids start from r²SCAN's structures and spins, or from each other's, and try no other charge, and r²SCAN takes HSE06's band edges.", "formation_energy_from_the_elements_in_mid_gap": {"about": "The guest comes from its element at 0 K, and any atom that it replaces returns to its own, so no compound limits their chemical potentials. The Fermi level is in the middle of HSE06's gap, and each method has its own lowest charge there. The elements have r²SCAN's structures and magnetic orders in each method, but for weak moments and moves worth under 0.05 eV, and any change that r²SCAN found in a larger supercell is added in each. Unless it's noted otherwise, the r²SCAN and rev-vdW-DF2 values are VASP's, shifted by our DFT code's difference from it on single points in r²SCAN. The HSE06 value comes from the same code and supercells as its levels, with no dispersion forces. The rev-vdW-DF2 value comes from single points in VASP on r²SCAN's structures and spins, at each charge within 0.5 eV of the lowest in r²SCAN. HSE06's and rev-vdW-DF2's formation energies haven't been checked against measurements. HSE06's value rests on elemental Zr, and a hybrid is poorly suited to a metal with partly filled d bands.", "r²SCAN": {"program": "VASP, shifted towards our DFT code", "charge": 0, "energy_eV": 6.21}, "HSE06": {"program": "our DFT code", "charge": 0, "energy_eV": 6.13, "by_charge_with_fermi_level_at_valence_band_top_eV": {"0": 6.13, "−2": 14.95}}, "rev-vdW-DF2": {"program": "VASP, shifted towards our DFT code", "charge": 0, "energy_eV": 5.98}, "agreement": {"on_the_sign": "they agree", "spread_eV": 0.23, "spread_as_percent_of_the_mean_size": 4}}, "explaining_quantities": {"about": "These are for the first supercell, and the charges that came out stable, except those whose energy is only an estimate. Each functional relaxes from the last one's structure, and stops once it's predicted to gain under 8 meV more (16 in r²SCAN, after its first step), so distances may be a few hundredths of an Å off its own minimum, or still the last one's. One k-point can split bonds that should be equal, by as much as 6% for a soft centre in a narrow gap, and so a splitting of that size doesn't show a real distortion. A guest's move off its site may be false too. Orbitals are Kohn–Sham ones at the supercell's one k-point, which misses the band edges, and count from that functional's own valence-band top with no correction for the cell's charge, so they aren't transition levels. The nearest atoms needn't all be bonded.", "host_band_edges_on_r²SCAN's_structure_with_the_mean_potentials_aligned": {"r²SCAN": {"valence_band_top_eV": 0.0, "conduction_band_bottom_eV": 4.59}, "HSE06": {"valence_band_top_eV": -0.72, "conduction_band_bottom_eV": 4.99}}, "host_static_permittivity_in_r²SCAN_principal_values": [18.0, 76.2, 76.2], "r²SCAN": {"moments_and_shares": "within VASP's atomic spheres", "nearest_atoms_of_the_replaced_atom_Å": {"O": [2.08, 2.08, 2.08, 2.08, 2.39, 2.39, 2.39, 2.39]}, "by_charge": {"+4": {"is_settled": false, "nearest_atoms_Å": {"O": [1.82, 1.82, 1.83, 1.83, 2.55, 2.57, 3.37, 3.39]}, "guest_off_its_site_Å": 0.05, "largest_move_of_a_host_atom_Å": 1.24, "the_cell's_moment_μB": 0, "highest_filled_orbital": {"eV": 0.06, "percent_on_the_guest": 0}, "lowest_empty_orbital": {"eV": 4.14, "percent_on_the_guest": 0}}, "+2": {"is_settled": false, "nearest_atoms_Å": {"O": [1.81, 1.82, 1.82, 1.82, 2.6, 2.65, 2.66, 3.39]}, "guest_off_its_site_Å": 0.05, "largest_move_of_a_host_atom_Å": 1.24, "the_cell's_moment_μB": 0, "highest_filled_orbital": {"eV": -0.03, "percent_on_the_guest": 0}, "lowest_empty_orbital": {"eV": 4.03, "percent_on_the_guest": 0}}, "0": {"nearest_atoms_Å": {"O": [1.81, 1.81, 1.81, 1.81, 2.68, 2.68, 2.68, 2.68]}, "guest_off_its_site_Å": 0.0, "largest_move_of_a_host_atom_Å": 0.31, "the_cell's_moment_μB": 0, "highest_filled_orbital": {"eV": -0.1, "percent_on_the_guest": 0}, "lowest_empty_orbital": {"eV": 4.75, "percent_on_the_guest": 0}}, "-2": {"no_atom_moved_in_this_functional": true, "nearest_atoms_Å": {"O": [2.22, 2.23, 2.23, 2.24, 2.49, 2.5, 2.51, 2.51]}, "guest_off_its_site_Å": 0.01, "largest_move_of_a_host_atom_Å": 0.16, "the_cell's_moment_μB": 0, "highest_filled_orbital": {"eV": 1.85, "percent_on_the_guest": 33}, "lowest_empty_orbital": {"eV": 4.74, "percent_on_the_guest": 0}}}}, "HSE06": {"moments_and_shares": "Hirshfeld's and Voronoi's, in our DFT code", "nearest_atoms_of_the_replaced_atom_Å": {"O": [2.07, 2.07, 2.07, 2.07, 2.4, 2.4, 2.4, 2.4]}, "by_charge": {"+4": {"is_settled": false, "nearest_atoms_Å": {"O": [1.8, 1.8, 1.81, 1.81, 2.63, 2.63, 3.39, 3.42]}, "guest_off_its_site_Å": 0.07, "largest_move_of_a_host_atom_Å": 1.25, "the_cell's_moment_μB": 0, "highest_filled_orbital": {"eV": 0.04, "percent_on_the_guest": 0}, "lowest_empty_orbital": {"eV": 5.78, "percent_on_the_guest": 0}}, "+2": {"is_settled": false, "nearest_atoms_Å": {"O": [1.79, 1.8, 1.8, 1.8, 2.65, 2.69, 2.71, 3.4]}, "guest_off_its_site_Å": 0.06, "largest_move_of_a_host_atom_Å": 1.25, "the_cell's_moment_μB": 0, "highest_filled_orbital": {"eV": -0.05, "percent_on_the_guest": 0}, "lowest_empty_orbital": {"eV": 5.72, "percent_on_the_guest": 1}}, "0": {"is_settled": false, "nearest_atoms_Å": {"O": [1.79, 1.79, 1.79, 1.79, 2.71, 2.71, 2.71, 2.71]}, "guest_off_its_site_Å": 0.0, "largest_move_of_a_host_atom_Å": 0.32, "the_cell's_moment_μB": 0, "highest_filled_orbital": {"eV": -0.11, "percent_on_the_guest": 0}, "lowest_empty_orbital": {"eV": 5.91, "percent_on_the_guest": 0}}, "-2": {"is_settled": false, "nearest_atoms_Å": {"O": [2.23, 2.24, 2.24, 2.24, 2.51, 2.51, 2.52, 2.52]}, "guest_off_its_site_Å": 0.0, "largest_move_of_a_host_atom_Å": 0.18, "the_cell's_moment_μB": 0, "highest_filled_orbital": {"eV": 2.0, "percent_on_the_guest": 30}, "lowest_empty_orbital": {"eV": 5.87, "percent_on_the_guest": 0}}}}, "DD-RSH-CAM": {"moments_and_shares": "Hirshfeld's and Voronoi's, in our DFT code", "nearest_atoms_of_the_replaced_atom_Å": {"O": [2.06, 2.06, 2.06, 2.06, 2.41, 2.41, 2.41, 2.41]}, "by_charge": {"+4": {"is_settled": false, "nearest_atoms_Å": {"O": [1.79, 1.8, 1.8, 1.8, 2.65, 2.66, 3.4, 3.44]}, "guest_off_its_site_Å": 0.07, "largest_move_of_a_host_atom_Å": 1.26, "the_cell's_moment_μB": 0, "highest_filled_orbital": {"eV": 0.03, "percent_on_the_guest": 0}, "lowest_empty_orbital": {"eV": 6.76, "percent_on_the_guest": 0}}, "+2": {"is_settled": false, "nearest_atoms_Å": {"O": [1.79, 1.79, 1.79, 1.79, 2.67, 2.71, 2.73, 3.42]}, "guest_off_its_site_Å": 0.06, "largest_move_of_a_host_atom_Å": 1.26, "the_cell's_moment_μB": 0, "highest_filled_orbital": {"eV": -0.06, "percent_on_the_guest": 0}, "lowest_empty_orbital": {"eV": 6.77, "percent_on_the_guest": 1}}, "0": {"is_settled": false, "nearest_atoms_Å": {"O": [1.79, 1.78, 1.79, 1.79, 2.72, 2.72, 2.72, 2.72]}, "guest_off_its_site_Å": 0.0, "largest_move_of_a_host_atom_Å": 0.33, "the_cell's_moment_μB": 0, "highest_filled_orbital": {"eV": -0.12, "percent_on_the_guest": 0}, "lowest_empty_orbital": {"eV": 6.84, "percent_on_the_guest": 0}}, "-2": {"is_settled": false, "nearest_atoms_Å": {"O": [2.24, 2.25, 2.25, 2.26, 2.52, 2.52, 2.53, 2.54]}, "guest_off_its_site_Å": 0.01, "largest_move_of_a_host_atom_Å": 0.2, "the_cell's_moment_μB": 0, "highest_filled_orbital": {"eV": 2.22, "percent_on_the_guest": 32}, "lowest_empty_orbital": {"eV": 6.82, "percent_on_the_guest": 0}}}}}, "structure": {"host": {"relaxed_in": "r²SCAN", "relaxed_by": "our DFT code", "origin_choice": 2, "cell": {"a": 3.601, "c": 5.227}, "sites": [["Zr", "2a", 0.75, 0.25, 0.75], ["O", "4d", 0.25, 0.25, 0.0532]], "starting_structure": "a calculated one from the Materials Project"}, "defect_in_r²SCAN": {"supercell_vectors_Å": [[3.601, 7.202, -5.227], [3.601, 7.202, 5.227], [7.202, -3.601, -5.227]], "the_16_nearest_atoms_from_the_guest_by_charge_Å": {"+4, not settled": [["O", 0.2, -1.52, 0.98], ["O", 1.55, 0.12, -0.95], ["O", 0.09, 1.57, 0.94], ["O", -1.53, 0.11, -1.01], ["O", -1.99, -0.07, 1.59], ["O", -0.01, -2.0, -1.61], ["O", 1.87, -0.04, 2.81], ["O", -0.05, 1.92, -2.79], ["Zr", 0.01, -3.55, -0.06], ["Zr", -1.75, -1.71, -2.61], ["Zr", -3.59, -0.02, 0.06], ["Zr", -1.84, 1.69, 2.62], ["Zr", 3.64, 0.02, -0.09], ["Zr", -0.03, 3.66, 0.06], ["Zr", 1.76, -1.84, -2.65], ["Zr", -1.95, -1.83, 2.62]], "+2, not settled": [["O", -1.56, -0.01, -0.92], ["O", -0.12, 1.53, 0.98], ["O", 1.55, 0.03, -0.96], ["O", -0.11, -1.54, 0.97], ["O", 2.04, 0.03, 1.61], ["O", 0.03, 2.05, -1.68], ["O", 0.04, -2.06, -1.68], ["O", -1.93, -0.01, 2.79], ["Zr", 3.56, 0.03, 0.0], ["Zr", 0.0, 3.57, -0.09], ["Zr", 0.01, -3.6, -0.11], ["Zr", 1.8, 1.71, -2.63], ["Zr", -3.62, -0.05, -0.12], ["Zr", 1.86, -1.72, 2.61], ["Zr", 1.83, 1.81, 2.6], ["Zr", -1.75, 1.81, -2.66]], "0": [["O", 0.0, 1.56, 0.93], ["O", 0.0, -1.55, 0.93], ["O", -1.55, 0.0, -0.94], ["O", 1.55, 0.0, -0.93], ["O", -2.08, 0.0, 1.68], ["O", 2.08, 0.0, 1.68], ["O", 0.0, -2.08, -1.69], ["O", 0.0, 2.09, -1.69], ["Zr", -3.55, -0.01, 0.04], ["Zr", 3.55, 0.01, 0.04], ["Zr", 0.01, -3.55, -0.05], ["Zr", -0.01, 3.56, -0.05], ["Zr", -1.81, -1.79, 2.62], ["Zr", 1.81, 1.79, 2.62], ["Zr", 1.79, -1.81, -2.63], ["Zr", -1.79, 1.81, -2.63]], "-2": [["O", 0.0, 1.9, 1.15], ["O", 0.0, -1.91, 1.15], ["O", -1.9, 0.0, -1.17], ["O", 1.91, 0.0, -1.17], ["O", 1.92, -0.01, 1.59], ["O", -1.92, 0.0, 1.59], ["O", 0.0, 1.93, -1.61], ["O", -0.01, -1.93, -1.61], ["Zr", 0.02, 3.56, -0.02], ["Zr", -3.56, 0.02, 0.01], ["Zr", 3.56, -0.02, 0.01], ["Zr", -0.02, -3.56, -0.02], ["Zr", 1.76, 1.79, 2.61], ["Zr", -1.76, -1.8, 2.61], ["Zr", -1.79, 1.76, -2.62], ["Zr", 1.79, -1.76, -2.62]]}}}, "notes": {"on all the methods": ["Charges from +4 to −2 were calculated, in a supercell of 60 atoms whose images lie 9.6 Å apart. There, at one mean-value k-point, away from Γ, VASP relaxed 82 defect structures with PBEsol, and then, with r²SCAN, the best at each charge that the defect held. A relaxation stops, often at its first step in the second functional, once it is predicted to gain under 4 meV more in the first or 8 meV in the second (16 after its first step), and that gain is counted. One that runs out of steps may have up to 50 meV left. The size correction (after Kumagai and Oba) uses a static permittivity of 18 to 76 by axis. Of the structures in PBEsol, 44 began from random distortions, at charges of +4, +3, +2, 0 and −2, and 27 of these came to no usable end. Where PBEsol left other forms near the best there, the lowest few were relaxed in r²SCAN too. Last, five in PBEsol began from the best structure of a nearby charge. That stage, with its finds carried to nearby charges, lowered the first supercell's own state by 0.58 eV at +4 and 0.16 eV at +2.", "An electron that might trap itself beside it wasn't sought.", "This Ge has no valence electron left to give once the defect's charge is 0, so at +2 and +4 the further holes are on the host's atoms.", "Only the nearest neighbours are listed, so longer bonds may be left out.", "Every value leaves out spin–orbit coupling, which in r²SCAN hardly changes the host's gap.", "The host was relaxed with its symmetry kept. On a coarser k-mesh that both codes took, VASP's gap with the supercell's PAW files differs from our DFT code's in HSE06 by +0.002 eV (+0.0%), and in DD-RSH-CAM by +0.007 eV (+0.1%).", "DD-RSH-CAM's share of exact exchange comes from the electronic permittivity in r²SCAN, and wasn't made self-consistent. Fitted to the screening in the random-phase approximation on r²SCAN's bands, its inverse range is 1.49 Å⁻¹.", "The search can still miss a lower structure. In 91 settled defects of a random sample, twelve further random starting structures at each charge that they held lowered the least energy at some Fermi level by over 0.1 eV in 11, in r²SCAN's first supercell. The median of those falls was 0.4 eV (17% of the gap), and the largest 1.9 eV. Counting unstable charges too, 27 of 424 states fell by over 0.1 eV. This record's values include no such further random structures.", "At a charge of +2, the stage with random starts replaced the search's earlier state, for a gain of under 0.5 eV. That earlier state didn't go on to any larger supercell or hybrid, where it could be the lower. ", "To scale any error here, 0.1 eV is 1.8% of this crystal's gap in HSE06. The tests and other runs of ours that the methods' notes cite mostly used earlier builds of the programs."], "on r²SCAN": ["Aligned by the mean electrostatic potential, HSE06's valence-band top lies 0.72 eV below r²SCAN's, and its conduction-band bottom 0.40 eV above r²SCAN's, whose gap is 4.59 eV with the supercell's settings. Unless it is said below, a deep level stays put while those edges move, so its depth changes by that edge's shift.", "With r²SCAN, VASP also relaxed the states that are stable or nearly so in a larger supercell, of 144 atoms whose images lie 12.7 Å apart, and corrected them likewise. That changed their energies by +0.17 eV at +4, +0.36 eV at +3, −0.06 eV at +2, +0.13 eV at 0, +0.05 eV at −1 and +0.05 eV at −2. The results include those changes, while the structures and the relaxation that follows a capture are the first cell's. Any other charge takes the change of the nearest one that was repeated. Counting from the valence-band top, the first cell alone gave (+4/0) at 1.28 eV; (0/−2) at 4.43 eV. Not all of that is settled. A still larger cell might move (+4/+2) and the formation energy by up to as much again, either way.", "The level (0/−2) takes more than one electron at once (negative U), and there the charge −1 lies 0.72 eV higher.", "At a charge of 0, it has 4 O at 1.81 Å, where Zr had 8 O at 2.07 to 2.40 Å (of which 4 O are now 2.68 Å away). At a charge of +2, it has 4 O at 1.82 Å, where Zr had 8 O at 2.07 to 2.40 Å (of which 4 O are now 2.60 to 3.39 Å away), and one O atom has moved 1.2 Å away from the defect's site, and two O have formed a bond of 1.48 Å. At a charge of −2, it has 8 O at 2.22 to 2.51 Å, where Zr had 8 O at 2.07 to 2.40 Å. At a charge of +4, it has 6 O at 1.82 to 2.57 Å, where Zr had 8 O at 2.07 to 2.40 Å (of which 2 O are now 3.38 Å away), and 2 O atoms have moved 1.2 Å away from the defect's site, and two O have formed a bond of 1.48 Å.", "The following capture's numbers are only for information, and aren't settled, since the energy of one of its two charges isn't. At a charge of +4 the defect can capture an electron from the conduction-band bottom, which frees 3.97 eV. The atoms then move, by 11.6 amu^½ Å in mass-weighted distance, and give 3.41 eV to phonons, so the emission peaks at 0.55 eV. Of that relaxation, 0.17 eV is the correction for the cell's size, mostly for the ions' polarisation beyond it. The motion and its forces are only those within the cell. By the forces that set off that motion, the phonons' mean energy is 46 meV, and so the Huang–Rhys factor is 75. That makes the band 0.93 eV wide at half its height in the cold, and 1.11 eV at 300 K. The two states' parabolas cross 0.02 eV up, which is the classical barrier to capture without light. Any error in HSE06's gap passes into these energies. This capture is at the level (+4/+3), 1.74 eV above the valence-band top and 3.97 eV below the conduction-band bottom. That isn't among the levels above, since the state at a charge of +3 misses being stable by 0.50 eV where it comes nearest. In that state, with one unpaired electron and 81% of the atoms' spin on two O, it has 6 O at 1.79 to 2.58 Å, where Zr had 8 O at 2.07 to 2.40 Å (of which 2 O are now 2.81 to 2.95 Å away), and lies 0.7 Å off the site, and one O atom has moved 0.9 Å towards the defect's site, and two O have formed a bond of 1.33 Å.", "At a charge of +4, but for the move of the valence-band top to HSE06's, holes are bound hardly more deeply than in the perfect crystal, if at all, and may lie on the host. So that charge isn't counted. At a charge of +2, but for the move of the valence-band top to HSE06's, holes are bound hardly more deeply than in the perfect crystal, if at all, and may lie on the host. So that charge isn't counted. The charge +1 misses being stable by 0.69 eV. But its hole is taken to move with the valence-band top from r²SCAN to HSE06, which adds 0.72 eV, while those at +2 aren't, with much the same bonds to the guest. So it may be stable, and its energy and levels aren't settled. Whether a charge more positive than 0 is stable isn't known, since that turns on an energy that this method can't give.", "These numbers aren't settled, and are only for information. With the Fermi level at the valence-band top, the formation energy came out at −4.18 eV at a charge of +4, −2.44 eV at +3, −1.70 eV at +2 and 0.29 eV at +1. A localised carrier's energy is from an orbital of the distorted cell without it, and moves with its band edge from r²SCAN to HSE06. Counted from the valence-band top, the runs put the level (+4/+2) at 1.24 eV and the level (+2/0) at 1.30 eV.", "O₂ is taken as no richer than at 1000 K and 1 bar, and all else is at 0 K. With the Fermi level less than 0.87 eV below the conduction-band bottom its energy is below zero, so it would form until it had pushed the Fermi level back.", "HSE06 often makes so wide a gap too narrow, by a few tenths of an eV or, in the widest, by over 2 eV, so levels may lie further from one edge or both than is given, and one just inside the true gap may be missed. The edges' error also passes into the formation energies of charged states, and of those with a shallow or localised carrier.", "The chemical potentials rest on energies at 0 K in r²SCAN, by our DFT code, of the elements, the host and any competing phases, each relaxed within its symmetry and searched for lower magnetic states in small cells. Those phases were picked from lists of known and predicted crystals by earlier calculations and learned potentials' estimates, so one may have been missed. Unmeasured cells that seem to be only the host with a little of the guest weren't counted.", "The formation energy depends only on the difference between the two chemical potentials, and other pairs may give the same.", "Between the charges +4 and +2 this Ge's Bader charge changes by only 0.01 e, so the carriers that make that difference probably lie mostly on the host's atoms.", "Between the charges +2 and 0 this Ge's Bader charge changes by only 0.01 e, so the carriers that make that difference probably lie mostly on the host's atoms."], "on HSE06": ["Our DFT code then relaxed the perfect cell and seven of the defect's structures in HSE06, on the same lattice. The perfect cell's atoms moved by up to 0.02 Å, which gained 0.02 eV, and the defect's structures were given the same moves beforehand. The valence-band top and the gap of 5.71 eV are HSE06's by our DFT code for the crystal's own cell, whose atoms were relaxed likewise, but on a k-mesh and with its symmetry kept. That hardly changed the gap.", "The study in r²SCAN has these doubts. At a charge of +4, but for the move of the valence-band top to HSE06's, holes are bound hardly more deeply than in the perfect crystal, if at all, and may lie on the host. So that charge isn't counted. At a charge of +2, but for the move of the valence-band top to HSE06's, holes are bound hardly more deeply than in the perfect crystal, if at all, and may lie on the host. So that charge isn't counted. The charge +1 misses being stable by 0.69 eV. But its hole is taken to move with the valence-band top from r²SCAN to HSE06, which adds 0.72 eV, while those at +2 aren't, with much the same bonds to the guest. So it may be stable, and its energy and levels aren't settled. Whether a charge more positive than 0 is stable isn't known, since that turns on an energy that this method can't give. The hybrid started only from its structures, so a level beside a charge of +4 and +2 isn't settled here either.", "At a charge of +4, some of the holes are in a bond between the host's own O atoms. In HSE06 the lowest such bond that we found in the perfect crystal, calculated likewise, has its own level (+2/0) 1.36 eV above the valence-band top. The defect's state in HSE06 lies about as low as it would with such holes in such bonds far away, so they are taken as the host's, and that method counts no charge from +4 up. Whether a charge more positive than +2 is stable isn't known.", "At each structure's end our DFT code searched for a lower electronic state, with the net spin free. The atoms were held in that search, so it can miss a state that is lower only once they have moved. For the states that count it found none more than 0.03 eV lower.", "With r²SCAN, VASP also relaxed the states that are stable or nearly so in a larger supercell, of 144 atoms whose images lie 12.7 Å apart, and corrected them likewise. That changed their energies by +0.17 eV at +4, +0.36 eV at +3, −0.06 eV at +2, +0.13 eV at 0, +0.05 eV at −1 and +0.05 eV at −2. HSE06 wasn't run in that cell, and its energies at those charges are given the same changes. A still larger cell might move a level by up to as much again, either way. Any other charge takes the change of the nearest one that was repeated.", "As the Fermi level rises through the gap, the defect's charge seems to go from +4 to +2, then 0, then −2. (+4/+2) isn't settled, and came out 1.38 eV above the valence-band top and 4.33 eV below the conduction-band bottom. It takes more than one electron at once (negative U), and there the charge +3 lies 0.53 eV higher. (+2/0) isn't settled, and came out 1.46 eV above the valence-band top and 4.25 eV below the conduction-band bottom. It takes more than one electron at once (negative U), and there the charge +1 lies 0.87 eV higher. (0/−2) lies 4.41 eV above the valence-band top and 1.30 eV below the conduction-band bottom. It takes more than one electron at once (negative U), and there the charge −1 lies 0.90 eV higher.", "Counting from the valence-band top, the study from r²SCAN's energies, in the same gap, has (+4/+2) at 1.24 eV; (+2/0) at 1.30 eV; (0/−2) at 4.39 eV. Not all of that study's levels are settled.", "At a charge of 0, it has 4 O at 1.79 Å, where Zr had 8 O at 2.07 to 2.41 Å (of which 4 O are now 2.71 Å away). At a charge of +2, it has 4 O at 1.80 Å, where Zr had 8 O at 2.07 to 2.41 Å (of which 4 O are now 2.65 to 3.40 Å away), and one O atom has moved 1.3 Å away from the defect's site, and two O have formed a bond of 1.44 Å. At a charge of −2, it has 8 O at 2.23 to 2.52 Å, where Zr had 8 O at 2.07 to 2.41 Å. At a charge of +4, it has 4 O at 1.81 Å, where Zr had 8 O at 2.07 to 2.41 Å (of which 4 O are now 2.63 to 3.42 Å away), and 2 O atoms have moved 1.2 to 1.3 Å away from the defect's site, and two O have formed a bond of 1.43 Å.", "The defect's own relaxation in HSE06 gained 0.10 eV at +4, 0.11 eV at +3, 0.06 eV at +2, 0.06 eV at +1, 0.01 eV at 0, 0.01 eV at −1 and 0.01 eV at −2.", "HSE06 often makes so wide a gap too narrow, by a few tenths of an eV or, in the widest, by over 2 eV, so levels may lie further from one edge or both than is given, and one just inside the true gap may be missed.", "At a charge of +2, some of the holes are in a bond between the host's own O atoms. In HSE06 the lowest such bond that we found in the perfect crystal, calculated likewise, has its own level (+2/0) 1.36 eV above the valence-band top."], "on DD-RSH-CAM": ["Our DFT code then relaxed the perfect cell and seven of the defect's structures in DD-RSH-CAM, on the same lattice. The perfect cell's atoms moved by up to 0.03 Å, which gained 0.08 eV, and the defect's structures were given the same moves beforehand. The valence-band top and the gap of 6.64 eV are DD-RSH-CAM's by our DFT code for the crystal's own cell, whose atoms were relaxed likewise, but on a k-mesh and with its symmetry kept. That widened the gap by 0.03 eV. DD-RSH-CAM's share of exact exchange falls from 100% at short range to 20% at long range, which is the inverse of the crystal's electronic permittivity, and is half way between at 0.3 Å. Where a band edge is made of d levels whose shell isn't full, DD-RSH-CAM's gap can be far too wide: by 1 to 3 eV in the monoxides from MnO to NiO (Liu et al., 2020, J. Phys.: Condens. Matter 32, 015502). In our tests it is 0.7 eV too wide in TiO₂, whose shell is empty, and in LiCoO₂, whose cobalt has no moment, it is 6.5 eV where HSE06 gives 4.2.", "The study in r²SCAN has these doubts. At a charge of +4, but for the move of the valence-band top to HSE06's, holes are bound hardly more deeply than in the perfect crystal, if at all, and may lie on the host. So that charge isn't counted. At a charge of +2, but for the move of the valence-band top to HSE06's, holes are bound hardly more deeply than in the perfect crystal, if at all, and may lie on the host. So that charge isn't counted. The charge +1 misses being stable by 0.69 eV. But its hole is taken to move with the valence-band top from r²SCAN to HSE06, which adds 0.72 eV, while those at +2 aren't, with much the same bonds to the guest. So it may be stable, and its energy and levels aren't settled. Whether a charge more positive than 0 is stable isn't known, since that turns on an energy that this method can't give. The hybrid started only from its structures, so a level beside a charge of +4 and +2 isn't settled here either.", "At a charge of +4, some of the holes are in a bond between the host's own O atoms. In DD-RSH-CAM the lowest such bond that we found in the perfect crystal, calculated likewise, has its own level (+2/0) 1.98 eV above the valence-band top. The defect's state in DD-RSH-CAM lies only 0.06 eV lower than it would with such holes in such bonds far away, so they are taken as the host's, and that method counts no charge from +4 up. Whether a charge more positive than +2 is stable isn't known.", "At each structure's end our DFT code searched for a lower electronic state, with the net spin free. The atoms were held in that search, so it can miss a state that is lower only once they have moved. For the states that count it found none more than 0.03 eV lower.", "With r²SCAN, VASP also relaxed the states that are stable or nearly so in a larger supercell, of 144 atoms whose images lie 12.7 Å apart, and corrected them likewise. That changed their energies by +0.17 eV at +4, +0.36 eV at +3, −0.06 eV at +2, +0.13 eV at 0, +0.05 eV at −1 and +0.05 eV at −2. DD-RSH-CAM wasn't run in that cell, and its energies at those charges are given the same changes. A still larger cell might move a level by up to as much again, either way. Any other charge takes the change of the nearest one that was repeated.", "As the Fermi level rises through the gap, the defect's charge seems to go from +4 to +2, then 0, then −2. (+4/+2) isn't settled, and came out 2.01 eV above the valence-band top and 4.63 eV below the conduction-band bottom. It takes more than one electron at once (negative U), and there the charge +3 lies 0.45 eV higher. (+2/0) isn't settled, and came out 2.09 eV above the valence-band top and 4.54 eV below the conduction-band bottom. It takes more than one electron at once (negative U), and there the charge +1 lies 0.83 eV higher. (0/−2) lies 5.12 eV above the valence-band top and 1.51 eV below the conduction-band bottom. It takes more than one electron at once (negative U), and there the charge −1 lies 0.95 eV higher.", "Counting from the valence-band top, the study from r²SCAN's energies, in HSE06's gap of 5.7 eV, has (+4/+2) at 1.24 eV; (+2/0) at 1.30 eV; (0/−2) at 4.39 eV. That puts (+4/+2) 4.47 eV, (+2/0) 4.40 eV and (0/−2) 1.32 eV below HSE06's conduction-band bottom. Not all of that study's levels are settled.", "At a charge of 0, it has 4 O at 1.79 Å, where Zr had 8 O at 2.06 to 2.42 Å (of which 4 O are now 2.72 Å away). At a charge of +2, it has 4 O at 1.79 Å, where Zr had 8 O at 2.06 to 2.42 Å (of which 4 O are now 2.67 to 3.42 Å away), and one O atom has moved 1.3 Å away from the defect's site, and two O have formed a bond of 1.42 Å. At a charge of −2, it has 8 O at 2.24 to 2.54 Å, where Zr had 8 O at 2.06 to 2.42 Å. At a charge of +4, it has 4 O at 1.80 Å, where Zr had 8 O at 2.06 to 2.42 Å (of which 4 O are now 2.65 to 3.44 Å away), and 2 O atoms have moved 1.2 to 1.3 Å away from the defect's site, and two O have formed a bond of 1.42 Å.", "The defect's own relaxation in DD-RSH-CAM gained 0.18 eV at +4, 0.27 eV at +3, 0.11 eV at +2, 0.08 eV at +1, 0.03 eV at 0, 0.01 eV at −1 and 0.03 eV at −2.", "The following capture's numbers are only for information, and aren't settled, since one of its two states isn't counted as stable. At a charge of +4 the defect can capture an electron from the conduction-band bottom, which frees 4.17 eV. Its luminescence isn't settled, since with the atoms held the charge of +3 didn't stay on the defect, so these numbers are only for information. The atoms then move, by 12.0 amu^½ Å in mass-weighted distance, and give 4.02 eV to phonons, so the emission peaks at 0.15 eV. Of that relaxation, 0.11 eV is the correction for the cell's size, mostly for the ions' polarisation beyond it. The motion and its forces are only those within the cell. By the forces that set off that motion, the phonons' mean energy is 22 meV, and so the Huang–Rhys factor is 181. That makes the band 0.70 eV wide at half its height in the cold, and 1.11 eV at 300 K. The two states' parabolas cross 0.00 eV up, which is the classical barrier to capture without light. Any error in DD-RSH-CAM's gap passes into these energies. This capture is at the level (+4/+3), 2.46 eV above the valence-band top and 4.17 eV below the conduction-band bottom. That isn't among the levels above, since the state at a charge of +3 misses being stable by 0.45 eV where it comes nearest. In that state, with one unpaired electron and 92% of the atoms' spin on two O, it has 5 O at 1.77 to 1.99 Å, where Zr had 8 O at 2.06 to 2.42 Å (of which 3 O are now 2.62 to 3.05 Å away), and lies 0.7 Å off the site, and one O atom has moved 1.0 Å towards the defect's site, and two O have formed a bond of 1.28 Å.", "At a charge of +2, some of the holes are in a bond between the host's own O atoms. In DD-RSH-CAM the lowest such bond that we found in the perfect crystal, calculated likewise, has its own level (+2/0) 1.98 eV above the valence-band top."]}, "run_times": ["HSE06 single point, with a search for lower states, in our DFT code (60 atoms): 186 s on 8 vCPUs (AMD EPYC).", "HSE06 relaxation, with a search for lower states, in our DFT code, 8 runs (60 atoms): 112 to 2,187 s each on 8 vCPUs (AMD EPYC, Intel Xeon).", "HSE06 band edges of the host in our DFT code (6 atoms): 7 s on 16 vCPUs (AMD EPYC).", "HSE06 relaxation of the host's own cell in our DFT code (6 atoms): 18 s on 8 vCPUs (AMD EPYC).", "HSE06 band edges of the host in our DFT code (6 atoms): 16 s on 8 vCPUs (AMD EPYC).", "DD-RSH-CAM single point, with a search for lower states, in our DFT code, 2 runs (60 atoms): 276 to 2,276 s each on 8 vCPUs (AMD EPYC, Intel Xeon).", "DD-RSH-CAM relaxation, with a search for lower states, in our DFT code, 9 runs (60 atoms): 160 to 2,903 s each on 8 vCPUs (AMD EPYC, Intel Xeon).", "DD-RSH-CAM band edges of the host in our DFT code (6 atoms): 8 s on 16 vCPUs (AMD EPYC).", "DD-RSH-CAM relaxation of the host's own cell in our DFT code (6 atoms): 31 s on 8 vCPUs (Intel Xeon).", "DD-RSH-CAM band edges of the host in our DFT code (6 atoms): 13 s on 8 vCPUs (AMD EPYC).", "HSE06 single point of a reference in our DFT code, 2 runs (2 atoms): 20 to 41 s each on 8 vCPUs (AMD EPYC).", "r²SCAN single point, with a search for lower states, in our DFT code, 5 runs (60 atoms): 26 to 42 s each on 8 vCPUs (AMD EPYC, Intel Xeon).", "r²SCAN single point of a reference in our DFT code, 2 runs (2 atoms): 4 to 8 s each on 8 vCPUs (AMD EPYC)."]}